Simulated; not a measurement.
{"formula": "NbAu8Al2", "space_group": "C2/m", "property": "optical response and colour of a metal", "method": {"name": "r²SCAN", "program": "dft", "known_error": "In our tests on 21 metals, its reflectance near 633 nm missed the measured one by 4 percentage points in the median, but by 19 to 28 in copper, TiN and AuAl₂, and in an earlier test by 38 in VN."}, "notes": ["The spectrum is that of independent particles, without local fields or spin–orbit coupling. The free electrons' damping isn't calculated, but taken as 0.1 eV. The transitions between bands are smeared by 0.1 eV, and their lifetimes, which would smooth peaks and dips, are left out.", "A reflectance is a flat surface's at normal incidence, and the colour is that of its mirror reflection in daylight. They and ε are means over polarisations. The film is free-standing and has that mean ε, and the sunlight is AM1.5G. The sphere is far smaller than the wavelength, and a value for a range is a mean over photon energy.", "r²SCAN puts the filled d bands of Au too high, so any transitions from them begin too low, in a true metal by some tenths of an eV.", "The lowest plasmon is taken as the first energy at which ε₁ rises through zero with an ε₂ under 2, or under 5 if that zero is sharp."], "values": {"unscreened_plasma_energy_of_free_electrons_eV": 4.44, "least_unscreened_plasma_energy_over_polarisations_eV": 3.65, "polarisation_of_plasmon_and_onset": "in the direction in which the crystal conducts best", "lowest_plasmon_eV": null, "interband_onset_eV": null, "reflectance_percent": {"450 nm": 59, "550 nm": 63, "633 nm": 64, "650 nm": 64}, "permittivity_at_633_nm": {"ε1": -8.1, "ε2": 24}, "interband_ε2": {"0.5 eV": 103, "0.75 eV": 75, "1 eV": 48, "1.25 eV": 34, "1.5 eV": 31, "2 eV": 23, "3 eV": 13, "5 eV": 6.6}, "plasmonic_quality_−ε1/ε2_at_633_nm": 0.34, "colour_CIELAB": {"L*": 83, "a*": -1, "b*": 3, "C*": 3}, "sunlight_absorbed_by_an_opaque_piece_percent": 33, "daylight_through_a_10_nm_film_percent": 20, "width_of_hyperbolic_range_eV": 0.0, "absorption_of_a_small_sphere_in_water_um2_per_um3": {"400 to 700 nm": 15, "700 to 1350 nm": 3.9}, "mean_interband_ε2_from_800_to_2500_nm": 55}, "structure": {"cell": {"a": 18.345, "b": 2.916, "c": 7.302, "beta": 105.22}, "sites": [["Nb", "2a", 0, 0, 0], ["Au", "4i", 0.0977, 0, 0.7401], ["Au", "4i", 0.18, 0, 0.464], ["Au", "4i", 0.3493, 0, 0.9065], ["Au", "4i", 0.4589, 0, 0.6541], ["Al", "4i", 0.2765, 0, 0.2104]], "relaxed_in": "r²SCAN", "starting_structure": "a calculated one from the Alexandria database"}, "ground_state": {"method": "r²SCAN", "program": "dft", "energy_above_hull_meV_per_atom": 93, "magnetic_order": "none"}, "notes_on_the_results": {"notes": ["The free electrons' plasma energy is 4.44 eV (5.2 along b, 4.3 along a and 3.7 perpendicular to the ab plane). The plasmon is given for light polarised in the direction in which the crystal conducts best. That polarisation's ε₁ first rises through zero at 10.47 eV, but with an ε₂ of 2.4 that is too damped to count as a plasmon. With such a loss a zero counts only if its width is under a fifth of its energy, and this one's width is 9.42 eV. That polarisation has no plasmon up to 22 eV.", "For light polarised in the direction in which the crystal conducts best, the ε₂ of the transitions between bands is already over 1 at 0.3 eV, the lowest energy that is looked at, so no onset is given.", "The absorption of a small sphere of it in water has no strong, clear peak between 0.5 and 5 eV, but rises to 75 μm² per μm³ by 5 eV. The sphere's plasmon needs ε₁ near −3.5 and a small ε₂."]}, "run_times": {"this_property": ["r²SCAN single point with independent-particle optics (11 atoms, 405 k-points, 149 bands, k·p interpolation between the k-points): 38 s on 16 vCPUs (AMD EPYC)."]}}